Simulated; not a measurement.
{"material": "CuZn(110) on Ti-ended TiB₂(0001) (aluminium diboride structure)", "family": "metal films on borides", "design": {"metal": "CuZn(110)", "substrate": "TiB2(0001):Ti"}, "interface": "CuZn(110) on Ti-ended TiB₂(0001) (aluminium diboride structure)", "metal_structure": "caesium chloride", "model": "A clean film on a clean face, at 0 K. It is strained to a common cell with at least six of its atoms to a layer, and never to a smaller one or a multiple of that, even where the two lattices match, so it usually meets the face at many different sites. The work of adhesion is the work to part them, or twice the metal's surface energy if that is less. The contact angle follows from it by the Young–Dupré equation.", "method": "r²SCAN+rVV10 with PAW at 450 eV, in the DFT code. The learned potential PET-MAD searched for the face's reconstruction and the film's placing, and DFT relaxed the lowest that it found, with the ceramic's lower half held and the film's outer layers rigid. There is no dipole correction. Each material's crystal and surface energy, and an insulator's band edges, were calculated once beforehand, and aren't among this design's timed runs.", "check_against_measurements": {"summary": "The work of adhesion was compared with published wetting, mostly read at second hand (Samsonov 1973, Passerone 2006 and 2007, and others). Nearly all is of liquid drops, whose works were divided by 0.78, the median ratio of the liquids' measured tensions to the calculated surface energies. On 18 pairs, changes were 1.21 J/m² off, against 1.36 for predicting none. All 18 were calculated to wet fully, though 13 were measured at over 90°, perhaps on oxidised faces. Each value is then twice the metal's surface energy, whatever the substrate. With one disputed pair, Cu on TiB₂, the method is no better than predicting no change. The height is unchecked. Those pairs are all on TiB₂, ZrB₂ and HfB₂, so the other borides are unchecked, as are films of Sb, Bi and compounds.", "properties": {"work of adhesion": {"bar": "missed, with an error in a change of 1.21 J/m² where at most 0.45 was allowed, and 55% of signs right where 80% were needed", "least_change_taken_as_resolved": "1.3 J/m²"}}}, "warnings": ["The film is perfectly ordered, and none of its elements is let gather at a face. Its contact angle is only formal."], "caution": "Some of these results are doubtful; see the notes after them.", "work_of_adhesion_J_per_m2": 3.23, "work_to_part_J_per_m2": 4.09, "work_to_part_before_sides_relax_J_per_m2": 4.42, "work_to_part_by_PET_MAD_J_per_m2": 3.81, "given_back_as_sides_relax_J_per_m2": {"film": 0.31, "ceramic": 0.02}, "contact_angle_degrees": 0, "metal_surface_energy_J_per_m2": 1.61, "ceramic_surface_energy_mean_of_both_faces_J_per_m2": 4.68, "first_layer_above_highest_ceramic_atom_angstrom": 2.14, "first_layer_to_nearest_ceramic_atom": {"Cu–Ti": {"least_angstrom": 2.51, "mean_angstrom": 2.58, "film_atoms": 6, "film_atoms_near_the_least": 6, "near_means_within_angstrom": 0.35}, "Cu–B": {"least_angstrom": 3.66, "mean_angstrom": 3.76, "film_atoms": 6, "film_atoms_near_the_least": 6, "near_means_within_angstrom": 0.35}, "Zn–Ti": {"least_angstrom": 2.63, "mean_angstrom": 2.66, "film_atoms": 6, "film_atoms_near_the_least": 6, "near_means_within_angstrom": 0.35}, "Zn–B": {"least_angstrom": 3.72, "mean_angstrom": 3.75, "film_atoms": 6, "film_atoms_near_the_least": 6, "near_means_within_angstrom": 0.35}}, "in_the_top_angstrom_of_a_cell_of_the_bare_face": "1 Ti", "area_angstrom2": 79.1, "film_principal_strains": [0.0615, 0.04], "angle_as_laid_between_film_shortest_in_plane_bond_and_face_shortest_repeat_degrees": 19.1, "k_mesh": [5, 2, 1], "crystals": ["CuZn is indexed in Pm-3m, with a = 2.906 Å, as DFT relaxed it. It started from the Crystallography Open Database's entry 9008814, which PET-MAD relaxed first."], "structure_relaxed_by_PET_MAD": {"cell_angstrom": [[4.534, 2.618, 0.0], [-7.556, 13.088, 0.0], [0.0, 0.0, 27.239]], "elements": ["Ti", "Ti", "Ti", "Ti", "Ti", "Ti", "Ti", "Ti", "Ti", "Ti", "B", "B", "B", "B", "B", "B", "B", "B", "B", "B", "B", "B", "B", "B", "B", "B", "B", "B", "B", "B", "Ti", "Ti", "Ti", "Ti", "Ti", "Ti", "Ti", "Ti", "Ti", "Ti", "B", "B", "B", "B", "B", "B", "B", "B", "B", "B", "B", "B", "B", "B", "B", "B", "B", "B", "B", "B", "Ti", "Ti", "Ti", "Ti", "Ti", "Ti", "Ti", "Ti", "Ti", "Ti", "B", "B", "B", "B", "B", "B", "B", "B", "B", "B", "B", "B", "B", "B", "B", "B", "B", "B", "B", "B", "Zn", "Zn", "Zn", "Zn", "Zn", "Zn", "Cu", "Cu", "Cu", "Cu", "Cu", "Cu", "Zn", "Zn", "Zn", "Zn", "Zn", "Zn", "Cu", "Cu", "Cu", "Cu", "Cu", "Cu", "Zn", "Zn", "Zn", "Zn", "Zn", "Zn", "Cu", "Cu", "Cu", "Cu", "Cu", "Cu", "Zn", "Zn", "Zn", "Zn", "Zn", "Zn", "Cu", "Cu", "Cu", "Cu", "Cu", "Cu"], "positions_angstrom": [[-6.06, 10.512, 13.414], [-4.517, 13.072, 13.424], [-4.504, 7.926, 13.464], [-2.984, 10.472, 13.415], [-3.022, 5.227, 13.439], [-1.466, 7.858, 13.456], [-1.535, 2.532, 13.445], [-0.06, 5.238, 13.449], [-7.55, 13.073, 13.448], [1.499, 2.615, 13.42], [-1.497, 11.356, 11.867], [-4.525, 11.348, 11.862], [0.012, 8.738, 11.89], [-3.002, 8.734, 11.873], [1.499, 6.096, 11.897], [-1.513, 6.107, 11.885], [3.015, 3.477, 11.871], [-0.02, 3.478, 11.891], [-3.024, 13.964, 11.859], [1.508, 0.868, 11.876], [-4.52, 9.61, 11.875], [-3.014, 12.22, 11.866], [-3.013, 6.991, 11.896], [-1.49, 9.609, 11.888], [-1.525, 4.347, 11.883], [-0.0, 6.982, 11.879], [-0.009, 1.733, 11.87], [1.49, 4.353, 11.876], [-6.044, 12.218, 11.865], [3.02, 1.739, 11.872], [-6.041, 10.473, 10.258], [-4.534, 13.09, 10.261], [-4.525, 7.856, 10.268], [-3.014, 10.473, 10.263], [-3.023, 5.236, 10.272], [-1.505, 7.856, 10.268], [-1.519, 2.615, 10.268], [-0.006, 5.233, 10.269], [-0.002, -0.0, 10.259], [1.505, 2.615, 10.266], [-1.511, 11.343, 8.652], [-4.534, 11.343, 8.652], [0.0, 8.725, 8.652], [-3.022, 8.725, 8.652], [1.511, 6.108, 8.652], [-1.511, 6.108, 8.652], [3.022, 3.49, 8.652], [-0.0, 3.49, 8.652], [-3.022, 13.96, 8.652], [1.511, 0.872, 8.652], [-4.534, 9.598, 8.652], [-3.022, 12.216, 8.652], [-3.022, 6.98, 8.652], [-1.511, 9.598, 8.652], [-1.511, 4.363, 8.652], [0.0, 6.98, 8.652], [0.0, 1.745, 8.652], [1.511, 4.363, 8.652], [-6.045, 12.216, 8.652], [3.023, 1.745, 8.652], [-6.045, 10.47, 6.996], [-4.534, 13.088, 6.996], [-4.534, 7.853, 6.996], [-3.022, 10.47, 6.996], [-3.022, 5.235, 6.996], [-1.511, 7.853, 6.996], [-1.511, 2.618, 6.996], [-0.0, 5.235, 6.996], [0.0, 0.0, 6.996], [1.511, 2.618, 6.996], [-1.511, 11.343, 5.5], [-4.534, 11.343, 5.5], [0.0, 8.725, 5.5], [-3.022, 8.725, 5.5], [1.511, 6.108, 5.5], [-1.511, 6.108, 5.5], [3.022, 3.49, 5.5], [-0.0, 3.49, 5.5], [-3.022, 13.96, 5.5], [1.511, 0.872, 5.5], [-4.534, 9.598, 5.5], [-3.022, 12.215, 5.5], [-3.022, 6.98, 5.5], [-1.511, 9.598, 5.5], [-1.511, 4.363, 5.5], [0.0, 6.98, 5.5], [0.0, 1.745, 5.5], [1.511, 4.363, 5.5], [-6.045, 12.215, 5.5], [3.023, 1.745, 5.5], [0.252, 6.962, 15.653], [3.065, 6.59, 15.671], [1.712, 11.392, 15.646], [-3.2, 13.767, 15.666], [-0.017, 13.309, 15.632], [-2.796, 17.519, 15.632], [2.316, 8.976, 15.659], [1.107, 4.429, 15.641], [-0.39, 9.385, 15.686], [-1.274, 15.514, 15.693], [-1.892, 11.55, 15.55], [-4.647, 15.783, 15.606], [1.045, 9.285, 17.733], [3.93, 8.081, 17.644], [-1.702, 10.459, 17.712], [-2.823, 15.718, 17.669], [0.334, 14.761, 17.68], [-5.169, 17.263, 17.682], [1.672, 6.716, 17.73], [-2.991, 18.742, 17.737], [-1.231, 7.915, 17.645], [-1.803, 13.224, 17.619], [0.49, 11.887, 17.733], [-5.171, 14.506, 17.631], [0.269, 7.377, 19.684], [3.04, 6.068, 19.684], [2.032, 11.303, 19.684], [-3.509, 13.921, 19.684], [-0.738, 12.612, 19.684], [-1.746, 17.847, 19.684], [2.536, 8.686, 19.684], [0.773, 4.759, 19.684], [-0.235, 9.994, 19.684], [-1.242, 15.23, 19.684], [-3.005, 11.303, 19.684], [-4.013, 16.538, 19.684], [1.151, 9.34, 21.739], [3.921, 8.031, 21.739], [-1.62, 10.649, 21.739], [-2.628, 15.884, 21.739], [0.143, 14.575, 21.739], [-5.398, 17.193, 21.739], [1.654, 6.723, 21.739], [-3.131, 18.502, 21.739], [-1.116, 8.031, 21.739], [-2.124, 13.267, 21.739], [0.647, 11.958, 21.739], [-4.894, 14.575, 21.739]]}, "structure_relaxed_by_DFT": {"cell_angstrom": [[4.534, 2.618, 0.0], [-7.556, 13.088, 0.0], [0.0, 0.0, 27.239]], "elements": ["Ti", "Ti", "Ti", "Ti", "Ti", "Ti", "Ti", "Ti", "Ti", "Ti", "B", "B", "B", "B", "B", "B", "B", "B", "B", "B", "B", "B", "B", "B", "B", "B", "B", "B", "B", "B", "Ti", "Ti", "Ti", "Ti", "Ti", "Ti", "Ti", "Ti", "Ti", "Ti", "B", "B", "B", "B", "B", "B", "B", "B", "B", "B", "B", "B", "B", "B", "B", "B", "B", "B", "B", "B", "Ti", "Ti", "Ti", "Ti", "Ti", "Ti", "Ti", "Ti", "Ti", "Ti", "B", "B", "B", "B", "B", "B", "B", "B", "B", "B", "B", "B", "B", "B", "B", "B", "B", "B", "B", "B", "Zn", "Zn", "Zn", "Zn", "Zn", "Zn", "Cu", "Cu", "Cu", "Cu", "Cu", "Cu", "Zn", "Zn", "Zn", "Zn", "Zn", "Zn", "Cu", "Cu", "Cu", "Cu", "Cu", "Cu", "Zn", "Zn", "Zn", "Zn", "Zn", "Zn", "Cu", "Cu", "Cu", "Cu", "Cu", "Cu", "Zn", "Zn", "Zn", "Zn", "Zn", "Zn", "Cu", "Cu", "Cu", "Cu", "Cu", "Cu"], "positions_angstrom": [[-6.056, 10.508, 13.405], [-4.532, 13.077, 13.413], [-4.505, 7.92, 13.46], [-2.984, 10.479, 13.402], [-3.029, 5.234, 13.425], [-1.474, 7.849, 13.445], [-1.54, 2.528, 13.448], [-0.065, 5.234, 13.441], [-7.547, 13.067, 13.432], [1.504, 2.605, 13.411], [-1.496, 11.353, 11.877], [-4.526, 11.348, 11.87], [0.008, 8.735, 11.897], [-3.006, 8.732, 11.884], [1.498, 6.092, 11.903], [-1.517, 6.103, 11.89], [3.012, 3.477, 11.88], [-0.021, 3.475, 11.897], [-3.024, 13.962, 11.868], [1.507, 0.867, 11.878], [-4.522, 9.608, 11.882], [-3.014, 12.219, 11.872], [-3.017, 6.989, 11.901], [-1.492, 9.608, 11.892], [-1.527, 4.345, 11.895], [-0.003, 6.978, 11.888], [-0.011, 1.732, 11.882], [1.491, 4.35, 11.889], [-6.043, 12.216, 11.869], [3.02, 1.738, 11.877], [-6.041, 10.473, 10.26], [-4.534, 13.088, 10.264], [-4.526, 7.856, 10.272], [-3.014, 10.471, 10.266], [-3.024, 5.233, 10.275], [-1.507, 7.854, 10.272], [-1.52, 2.612, 10.273], [-0.007, 5.231, 10.273], [-0.003, -0.001, 10.262], [1.504, 2.614, 10.27], [-1.511, 11.343, 8.652], [-4.534, 11.343, 8.652], [0.0, 8.725, 8.652], [-3.022, 8.725, 8.652], [1.511, 6.108, 8.652], [-1.511, 6.108, 8.652], [3.022, 3.49, 8.652], [0.0, 3.49, 8.652], [-3.022, 13.96, 8.652], [1.511, 0.872, 8.652], [-4.534, 9.598, 8.652], [-3.022, 12.216, 8.652], [-3.022, 6.98, 8.652], [-1.511, 9.598, 8.652], [-1.511, 4.363, 8.652], [0.0, 6.98, 8.652], [0.0, 1.745, 8.652], [1.511, 4.363, 8.652], [-6.045, 12.216, 8.652], [3.023, 1.745, 8.652], [-6.045, 10.47, 6.996], [-4.534, 13.088, 6.996], [-4.534, 7.853, 6.996], [-3.022, 10.47, 6.996], [-3.022, 5.235, 6.996], [-1.511, 7.853, 6.996], [-1.511, 2.618, 6.996], [0.0, 5.235, 6.996], [0.0, 0.0, 6.996], [1.511, 2.618, 6.996], [-1.511, 11.343, 5.5], [-4.534, 11.343, 5.5], [0.0, 8.725, 5.5], [-3.022, 8.725, 5.5], [1.511, 6.108, 5.5], [-1.511, 6.108, 5.5], [3.022, 3.49, 5.5], [0.0, 3.49, 5.5], [-3.022, 13.96, 5.5], [1.511, 0.872, 5.5], [-4.534, 9.598, 5.5], [-3.022, 12.215, 5.5], [-3.022, 6.98, 5.5], [-1.511, 9.598, 5.5], [-1.511, 4.363, 5.5], [0.0, 6.98, 5.5], [0.0, 1.745, 5.5], [1.511, 4.363, 5.5], [-6.045, 12.215, 5.5], [3.023, 1.745, 5.5], [0.28, 6.91, 15.597], [3.021, 6.6, 15.637], [1.754, 11.427, 15.62], [-3.21, 13.74, 15.612], [-0.022, 13.309, 15.582], [-2.796, 17.504, 15.6], [2.338, 8.995, 15.615], [1.033, 4.308, 15.591], [-0.334, 9.325, 15.633], [-1.304, 15.467, 15.65], [-1.875, 11.52, 15.513], [-4.621, 15.784, 15.561], [1.071, 9.36, 17.677], [3.988, 8.095, 17.59], [-1.684, 10.443, 17.656], [-2.849, 15.709, 17.615], [0.338, 14.774, 17.617], [-5.164, 17.316, 17.603], [1.69, 6.844, 17.701], [-2.986, 18.754, 17.688], [-1.181, 7.913, 17.599], [-1.794, 13.252, 17.56], [0.478, 11.934, 17.67], [-5.196, 14.493, 17.558], [0.265, 7.378, 19.614], [3.035, 6.069, 19.614], [2.028, 11.305, 19.614], [-3.513, 13.922, 19.614], [-0.743, 12.613, 19.614], [-1.75, 17.849, 19.614], [2.532, 8.687, 19.614], [0.769, 4.76, 19.614], [-0.239, 9.996, 19.614], [-1.246, 15.231, 19.614], [-3.01, 11.304, 19.614], [-4.017, 16.54, 19.614], [1.146, 9.341, 21.669], [3.917, 8.033, 21.669], [-1.624, 10.65, 21.669], [-2.632, 15.885, 21.669], [0.139, 14.577, 21.669], [-5.402, 17.194, 21.669], [1.65, 6.724, 21.669], [-3.136, 18.503, 21.669], [-1.12, 8.033, 21.669], [-2.128, 13.268, 21.669], [0.643, 11.959, 21.669], [-4.899, 14.577, 21.669]]}, "work_of_adhesion_is_capped": "The calculated work to part is larger than the metal's own work of cohesion, so the work of adhesion is the latter. The work to part is the interface's, and a margin of under about 0.1 J/m² doesn't settle which would break first.", "notes_on_the_results": {"known_limit": "The work to part is the strained film's, while the metal's surface energy is the unstrained one. The contact angle, the cap on the work of adhesion and any interface energy therefore mix the two, and may be biased where the strain changes the film's area by over 5%, as it does in this cell. The size of that bias wasn't calculated. ", "warnings": ["The first layer's atoms have moved sideways against one another by 0.7 Å in rms, so that layer has turned or rearranged under the rest of the film, and the results are for that structure. In PET-MAD this placing takes 3.81 J/m² to part, against a median of 3.80 for all 16."]}, "run_times": ["search of a film's placings with PET-MAD (138 atoms): 119 s on 16 vCPUs (AMD EPYC).", "r²SCAN+rVV10 relaxation of a slab, 5 runs (48 to 138 atoms): 25 to 662 s each on 16 vCPUs (AMD EPYC, Intel Xeon)."]}